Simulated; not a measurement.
{"property": "binding energies and charge levels of a defect pair", "host": "litharge-type SnO", "formula": "SnO", "space_group": "P4/nmm", "defect": "Ga on a site of Sn next to an interstitial H", "symbol": "Ga_Sn–H_i", "method": "The defects' values and the gaps are calculated by DFT, and not measured. The main ones are the hybrid HSE06's, with r²SCAN's beside them where those were obtained. The program is the DFT code, a plane-wave PAW code, at 420 eV, with one mean-value k-point in each supercell. In every functional the cell is held at r²SCAN's lattice, and the host's sites and the distances between them are r²SCAN's. At each charge r²SCAN relaxed many starts in the small cell (sites, bonds made or broken, spins and random moves), and the best of those in the main cell. HSE06 then relaxed the best few at the charges that might be stable, with further starts where a carrier might settle on one atom. Charged cells have Kumagai and Oba's correction (Phys. Rev. B 89, 195205), by our own code, with the static permittivity. Band edges are the perfect crystal's in the same functional, a hybrid's from a coarse mesh plus r²SCAN's change to a fine one, and they aren't shifted to the measured gap. As a check of the size, r²SCAN's lowest structures were relaxed again in the large cell. There is no spin–orbit coupling, dispersion term or vibrational energy. Each run's spin is collinear and fixed. Open shells with no net spin were tried only on dangling bonds in a covalent crystal, or where some moments had turned over by themselves. Holes on separate anions were mostly tried only with parallel spins, so their net spin is undecided.", "known_error": "Against 60 measured levels of pairs, most of them in Si and none a deep one in an oxide, this method's HSE06 missed by 0.09 eV on average and by at most 0.42, so close levels or spins may be in the wrong order, and 14 of the 60 came out metastable or at or beyond a band's edge. Against 18 measured binding energies HSE06 missed by 0.21 eV on average and by at most 0.74, nearly always binding too strongly. Other functionals' values weren't checked against measurements. Levels in wide-gap oxides and nitrides are probably less sure, since they move with the share of exact exchange. The large cell moved about 95% of r²SCAN's levels and bindings by 0.09 eV or less, though it tends to move a layered host's further. Searching 61 defects again, with three times the random moves, found a lower state in HSE06 for 5 of them, by 0.2 to 0.5 eV, and at 7 of 183 stable charges.", "definitions": "The two parts are nearest neighbours of their kinds of site, and an interstitial lies beside its partner or on an atom beside it. A binding energy is the separate parts' energy less the pair's, so it's positive where they attract. At a fixed charge the parts share it in the cheapest way that their counted states allow, which may leave a hole (h⁺) or an electron (e⁻) to the crystal. At a given Fermi level each has its own stable charge, and electrons come and go at that level. A neutral defect is the lowest of its neutral state and its charged ones with their carriers given to the crystal, at the band's edge or self-trapped. Each charge has the lowest sites, shape and spin that were found for it, so a level may join states on unlike sites. Levels are thermodynamic. Stable charges, structures and unlabelled values are HSE06's. A level at or just beyond an edge is of a localised state, and may lie inside the real gap, above all where HSE06's is too narrow. Another functional's values are for the same charges, from its own valence band, and may lie outside its own gap. They're left out where no such state was obtained in it, or its lowest isn't counted. A state isn't counted if a carrier has over 30% of its weight spread on the far half of the atoms, so shallow, hydrogen-like levels are missing, and such a donor or acceptor shows as charged across the gap. Nor is one in which the host breaks down at an extreme charge, by joining its anions with more holes than the parts bring or by further atoms leaving their sites, though most that have a milder charge's shape do count, as do most pairs with v_O at +2. Such states weren't searched in full. A state's energy is its cell's less the perfect cell's, with its electrons exchanged at the valence band's top and no reservoir for its atoms. Its nearest atoms are in Å from its middle. An atom's moment is the spin in its share of the cell, which can be a neighbour's dangling bond's. A small v is a vacancy.", "notes_with_values_in_HSE06_unless_they_name_another_method": [], "band_gap_eV": {"HSE06": 0.61, "r2SCAN": 0.37}, "binding_energies": {"at_fixed_charge": [{"reaction": "Ga_Sn(-1) + H_i(+1) → Ga_Sn–H_i(0)", "binding_eV": {"HSE06": 1.95, "r2SCAN": 2.07, "r2SCAN_in_the_large_cell": 2.06}}], "by_fermi_level_in_HSE06": [{"fermi_level": "the valence band's top", "reaction": "Ga_Sn(+1) + H_i(+1) + 2 e⁻ → Ga_Sn–H_i(0)", "binding_eV": {"HSE06": 1.56}}, {"fermi_level": "mid-gap", "reaction": "Ga_Sn(-1) + H_i(+1) → Ga_Sn–H_i(0)", "binding_eV": {"HSE06": 1.95}}, {"fermi_level": "the conduction band's bottom", "reaction": "Ga_Sn(-1) + H_i(+1) → Ga_Sn–H_i(0)", "binding_eV": {"HSE06": 1.95}}], "between_neutral_defects_in_HSE06": {"binding_eV": {"HSE06": 2.34}, "with_their_carriers_in_the_crystal": ["H_i(+1)"]}}, "stable_charges_in_HSE06": [0], "charge_transition_levels": [], "parts_alone": {"Ga_Sn": {"stable_charges_in_HSE06": [1, 0, -1], "charge_transition_levels": [{"transition": "(+1/0)", "above_valence_band_eV": {"HSE06": 0.16}, "below_conduction_band_in_HSE06_eV": 0.45}, {"transition": "(0/-1)", "above_valence_band_eV": {"HSE06": 0.23}, "below_conduction_band_in_HSE06_eV": 0.39}]}, "H_i": {"stable_charges_in_HSE06": [1], "charge_transition_levels": [], "levels_at_or_just_beyond_an_edge_in_HSE06": [{"transition": "(+1/-1)", "above_valence_band_eV": {"HSE06": 0.71, "r2SCAN": 0.43, "r2SCAN_in_the_large_cell": 0.43}, "below_conduction_band_in_HSE06_eV": -0.1}]}}, "states": [{"method": "HSE06", "charge": 0, "stable_for_fermi_levels_eV": [0.0, 0.61], "net_spin_μB": 0, "structure": "One Ga lies 0.47 Å from a 4-fold site of Sn, with 1 H at 1.57 Å and 4 O at 1.99 to 2.00 Å. One H lies between the sites, with 1 Ga at 1.57 Å, 7 O at 2.95 to 3.30 Å and 4 Sn at 3.11 Å. Those two atoms are 1.57 Å apart.", "energy_eV": {"HSE06": 2228.377}, "of_which_Kumagai_Oba_correction_eV": 0, "nearest_atoms": ["Ga 0.00 0.00 0.78", "H 0.00 0.00 -0.78", "O -1.86 0.00 1.50", "O 1.86 0.01 1.51", "O 0.00 -1.86 1.50", "O -0.01 1.86 1.50", "Sn 1.91 1.91 -2.33", "Sn 1.90 -1.91 -2.33", "Sn -1.91 -1.91 -2.33", "Sn -1.91 1.91 -2.33"]}], "search": {"charges_tried": [-2, -1, 0, 1, 2], "r2SCAN_relaxations_in_the_small_cell": 315, "r2SCAN_relaxations_in_the_main_cell": 18, "HSE06_relaxations": 1}, "host_crystal": {"lattice": "relaxed in r²SCAN", "primitive_cell_Å": ["3.8076 0.0000 0.0000", "0.0000 3.8076 0.0000", "0.0000 0.0000 4.9395"], "atoms_Å": ["Sn 0.9519 0.9519 1.1471", "Sn 2.8557 2.8557 3.7924", "O 2.8557 0.9519 0.0000", "O 0.9519 2.8557 0.0000"], "static_permittivity_in_r2SCAN_xx_yy_zz": [20.8, 20.8, 11.6], "supercells": {"small": {"atoms": 72, "nearest_image_Å": 11.3}, "main": {"atoms": 120, "nearest_image_Å": 13, "matrix": [[-1, -2, 2], [2, 1, 2], [-2, 3, 0]], "k_point": [0.23, -0.23, -0.25]}, "large": {"atoms": 240, "nearest_image_Å": 17}}}, "run_times": ["search of many r²SCAN relaxations, four at a time, in the small cell, 9 runs (72 to 73 atoms): 1,095 to 2,152 s each on 16 vCPUs (AMD EPYC).", "r²SCAN relaxation, in the main cell, 19 runs: 53 to 301 s each on 8 vCPUs (AMD EPYC).", "HSE06 band edges, in the primitive cell (4 atoms): 7 s on 32 vCPUs (AMD EPYC).", "r²SCAN band edges, in the primitive cell, 2 runs (4 atoms): 6 to 8 s each on 32 vCPUs (AMD EPYC).", "HSE06 relaxation, in the main cell, 2 runs: 6 to 7 s each on one H100.", "r²SCAN relaxation, in the large cell, 2 runs: 5 to 6 s each on one H100."]}